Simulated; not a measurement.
{"formula": "Ti3Rh2Pt", "space_group": "P4/mmm", "property": "a calculation that gave no result", "of": {"calculation": "magnetocrystalline anisotropy", "settings": {"functional": "r2SCAN", "self-consistent": false}}, "method": {"name": "magnetocrystalline anisotropy, for the crystal as relaxed in r²SCAN", "program": "dft"}, "notes": ["The remaining notes are on the crystal's structure and ground state.", "r²SCAN can give a metal moments that are too large, or that the real one lacks, and can choose the wrong order."], "caution": "The crystal's structure or ground state is in some doubt; see the notes after the results.", "structure": {"cell": {"a": 2.902, "c": 10.692}, "sites": [["Ti", "1a", 0, 0, 0], ["Ti", "2g", 0, 0, 0.3232], ["Rh", "2h", 0.5, 0.5, 0.1535], ["Pt", "1d", 0.5, 0.5, 0.5]], "relaxed_in": "r²SCAN", "starting_structure": "a calculated one from the Alexandria database"}, "ground_state": {"method": "r²SCAN", "program": "dft", "energy_above_hull_meV_per_atom": 35, "magnetic_order": "antiferromagnetic", "kind_of_order_is_decided_in_this_method": false}, "notes_on_the_results": {"notes": ["The anisotropy is not settled, since the spins' response to spin–orbit coupling could not be solved.", "The remaining notes are on the crystal's structure and ground state.", "The magnetic order is undecided, since the lowest states are too close to rank with confidence."]}, "run_times": {"this_calculation": ["r²SCAN single point with force-theorem magnetic anisotropy, stopped by an error (12 atoms, 242 k-points, spin-polarised): 26 s on 16 vCPUs (AMD EPYC)."]}}